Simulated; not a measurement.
{"formula": "Sr2PtAu", "space_group": "Amm2", "property": "Bader charges", "method": {"name": "r²SCAN, with Bader's analysis of the density", "program": "our DFT code", "known_error": "In our tests on over 100 crystals, our DFT code's and VASP's mean charges of an element differed by 0.01 e in the median, and by about 0.3 e at most, in perchlorates, where our DFT code's match a calculation with all the electrons."}, "notes": ["A Bader charge is not an oxidation state: in a salt it's usually smaller, and in an alloy it also counts how the atoms share the space.", "Our own script averages the atoms' charges, and gives any maximum of the density on a bond between two like atoms of a non-metal or metalloid to those atoms.", "Electrons between the atoms, as in an electride, count as an atom's unless the density has a maximum there.", "The values leave out spin–orbit coupling."], "caution": "The crystal's structure or ground state is in some doubt; see the notes after the results.", "values": {"mean_charges_e": {"Sr": 1.36, "Pt": -1.51, "Au": -1.22}, "mean_basin_volumes_Å3": {"Sr": 20.1, "Pt": 36.2, "Au": 34.7}}, "structure": {"cell": {"a": 4.58, "b": 4.271, "c": 11.368}, "sites": [["Sr", "2a", 0, 0, 0], ["Sr", "2b", 0.5, 0, 0.2789], ["Pt", "2a", 0, 0, 0.7155], ["Au", "2b", 0.5, 0, 0.5653]], "relaxed_in": "r²SCAN", "starting_structure": "a calculated one from the Alexandria database"}, "ground_state": {"method": "r²SCAN", "program": "our DFT code", "energy_above_hull_meV_per_atom": 8, "magnetic_order": "none"}, "notes_on_the_results": {"notes": ["The remaining notes are on the crystal's structure and ground state.", "The crystal lies 8 meV per atom above another structure of this formula, one from Alexandria in space group P2_1/m."]}, "run_times": {"this_property": ["Our DFT code, r²SCAN single point with Bader charges (4 atoms, 1,944 k-points): 30 s on 4 vCPUs (AMD EPYC)."]}}